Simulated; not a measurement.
{"formula": "ZnAu2O4", "space_group": "I4_1/amd", "property": "large polarons", "method": {"name": "r²SCAN, by Fröhlich's model and Feynman's solution of it, from the band masses, the Born charges and the vibrations at Γ", "program": "dft", "known_error": "In our tests on six simple semiconductors and halides, the electrons' coupling lay within 20% of the value that follows from measurements in five (listed by Devreese, arXiv:cond-mat/0004497) and was half of it in CuCl (whose measured phonon we took from memory), and holes, edges of d or f bands and compounds of Pb, Bi or Po weren't tested."}, "notes": ["Spin–orbit coupling is left out. Where an edge is made of the levels of Au, other than s levels, it can change that carrier's mass severalfold, and the other values change with the mass.", "Masses are in electron masses, at the polar phonons' energy from each band edge, and α is the Fröhlich coupling. The model leaves out short-range forces, which can trap a carrier whatever its α.", "Here k is in the reciprocal vectors of the cell that is given.", "The remaining notes are on the crystal's structure and ground state.", "The gap of an oxide of Zn, Cd, In or tetravalent Sn in r²SCAN is often half the real one."], "caution": "Some of these results are doubtful; see the notes after them.", "values": {"electron_frohlich_coupling": 0.976, "electron_polaron_binding_meV": 49, "electron_polaron_mass_m_e": 0.9, "hole_frohlich_coupling": 1.37, "hole_polaron_binding_meV": 71, "hole_polaron_mass_m_e": 2.3, "mean_longitudinal_polar_phonon_meV": 51}, "structure": {"origin_choice": 2, "cell": {"a": 5.85, "c": 11.588}, "sites": [["Zn", "4a", 0, 0.75, 0.125], ["Au", "8d", 0, 0, 0.5], ["O", "16h", 0, 0.0238, 0.221]], "relaxed_in": "r²SCAN", "starting_structure": "a guess, made by putting other elements into another crystal's structure, and relaxing or resizing it with learned potentials"}, "ground_state": {"method": "r²SCAN", "program": "dft", "energy_above_hull_meV_per_atom": 91, "magnetic_order": "none"}, "notes_on_the_results": {"notes": ["ε∞ is 5.57 and ε₀ is 8.24, and 1/ε∞ − 1/ε₀, as a mean over directions, is 0.0588. The longitudinal polar modes that screen most lie between 24 and 87 meV. One mean stands for them only roughly.", "Electrons, at a point near k = (0.4, 0.4, 0): the conductivity mass is 0.73, and α uses ⟨√m⟩² = 0.85. Summed over the polar modes, α is 0.98, and with a mean phonon of 49 meV the length √(ħ/2mω) is 9.6 Å. The polaron is bound by 48.7 meV, and its mass is 0.90. With the band's anisotropy, the coupling is taken to add to the polaron's mass as α = 1.13 would in a round band. By direction and band, the masses run from about 0.45 to 2.9 or more, so one mass stands for them only roughly.", "Holes, at Γ: the conductivity mass is 1.8, and α uses ⟨√m⟩² = 1.8. Summed over the polar modes, α is 1.37, and with a mean phonon of 51 meV the length √(ħ/2mω) is 6.4 Å. The polaron is bound by 70.8 meV, and its mass is 2.3.", "With so narrow a calculated gap, ε∞ and a light band's mass can be far off, and the polarons' values with them.", "The remaining notes are on the crystal's structure and ground state.", "The crystal lies 91 meV per atom above another structure of this formula, one from our own calculations in space group C2/m."]}, "run_times": {"this_property": ["r²SCAN DFPT Γ-point phonons, permittivity and Born charges with their ground state (14 atoms, 75 k-points, further k-points of its own for the field's response): 35 s on 16 vCPUs (Intel Xeon).", "r²SCAN single point with band energies (14 atoms, 75 k-points, bands at 91 k-points): 10 s on 16 vCPUs (Intel Xeon).", "r²SCAN single point with band energies (14 atoms, 75 k-points, bands at 49 k-points): 19 s on 4 vCPUs (Intel Xeon).", "Together these used 13 vCPU-minutes."]}}